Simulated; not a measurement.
{"formula": "YMgInS4", "space_group": "Imma", "property": "point defect", "of": {"defect": "Y on In's site"}, "method": {"name": "r²SCAN supercell at one k-point, searched from several starting structures in PBEsol, corrected for its size, and set against HSE06's band edges", "program": "VASP 6.6.1, with our DFT code for the band edges and the permittivity, and pydefect 0.10.1 for the correction"}, "notes": ["Charges from +2 to −2 were calculated, in a supercell of 56 atoms whose images lie 11.0 Å apart. There, at one mean-value k-point, away from Γ, VASP relaxed 17 defect structures with PBEsol, and then, with r²SCAN, the best at each charge that the defect held. A relaxation stops, often at its first step in the second functional, once it is predicted to gain under 4 meV more in the first or 8 meV in the second, and that gain is counted. One that runs out of steps may have up to 50 meV left. The size correction (after Kumagai and Oba) uses a static permittivity of 12.4 to 12.7 by axis.", "An electron that might trap itself beside it wasn't sought. Only the nearest neighbours are listed, so longer bonds may be left out.", "The remaining notes are on the crystal's structure and ground state.", "The gap in r²SCAN is typically 20 to 30% too narrow, by our tests."], "values": {"host_band_gap_eV": 1.72, "stable_charges": [0], "transition_levels": [], "formation_energy_with_fermi_level_at_valence_band_top_eV": {"+2": 0.69, "0": 0.61}, "formation_energy_with_fermi_level_in_mid_gap_eV": 0.61, "growth_for_these_energies": {"favours_the_defect": "most", "chemical_potentials_from_elements_at_0_K_eV": {"Y": -4.28, "In": -0.24}, "in_equilibrium_with": ["the phases into which the crystal would decompose, in its place", "solid MgS from the Materials Project", "solid Y₂S₃ (structure by analogy)", "solid MgIn₂S₄ from the Materials Project"]}}, "structure": {"cell": {"a": 7.718, "b": 7.772, "c": 10.917}, "sites": [["Y", "4a", 0, 0, 0], ["Mg", "4c", 0.25, 0.25, 0.25], ["In", "4e", 0, 0.25, 0.6317], ["S", "8h", 0, 0.0213, 0.2485], ["S", "8i", 0.2446, 0.25, 0.0089]], "relaxed_in": "r²SCAN", "starting_structure": "a calculated one from the Alexandria database"}, "ground_state": {"method": "r²SCAN", "program": "our DFT code", "energy_above_hull_meV_per_atom": 28, "magnetic_order": "none"}, "notes_on_the_results": {"notes": ["Aligned by the mean electrostatic potential, HSE06's valence-band top lies 0.41 eV below r²SCAN's, and its conduction-band bottom 0.10 eV above r²SCAN's, whose gap is 1.21 eV with the supercell's settings. Unless it is said below, a deep level stays put while those edges move, so its depth changes by that edge's shift.", "The defect is neutral at every Fermi level, with no level in the gap. No positive state was found to be stable in the gap (though the crossing (+2/0) lies only 0.04 eV inside the valence band).", "At a charge of 0, it has 4 S at 2.62 Å, where In had 4 S at 2.49 Å.", "At a charge of +2 it or the atoms near it can rearrange, but the best such structure that was found misses being stable by 0.07 eV where it comes nearest: it has 4 S at 2.57 to 2.75 Å, where In had 4 S at 2.49 Å, and one S atom has moved 1.0 Å off its site, and two S have formed a bond of 2.11 Å.", "These energies put the crystal 28 meV per atom above its competing phases of other formulas, which is within the functional's error, so it is taken as level with them, which narrows the chemical potentials' range or fixes them."], "on_the_method": {"known_error": "This sort of defect wasn't checked systematically, but donors' levels deeper than 0.1 eV were 0.4 eV from measured ones on average, and anion vacancies' 0.6 eV; formation energies were 0.5 eV off for Schottky and Frenkel pairs, nearly all in halides, and a like calculation of neutral oxygen vacancies was 0.8 eV off."}}, "run_times": {"this_property": ["Our DFT code, r²SCAN single point (14 atoms, 3×3×3 k-mesh): 11 s on 4 vCPUs (Intel Xeon).", "Our DFT code, HSE06 single point (14 atoms, 48 k-points): 53 s on 16 vCPUs (Intel Xeon).", "Our DFT code, r²SCAN single point with band energies (14 atoms, 4×4×4 k-mesh, bands at 4 k-points): 18 s on 4 vCPUs (Intel Xeon).", "Our DFT code, r²SCAN DFPT Γ-point phonons, permittivity and Born charges with their ground state (14 atoms, 4×4×4 k-mesh, 5×5×5 k-mesh for the density and further k-points of its own for the field's response): 68 s on 16 vCPUs (AMD EPYC).", "pydefect, finite-size charge corrections, 16 runs: 2 to 3 s each on 4 vCPUs (Intel Xeon), summing to 33 s.", "Its runs, timed or not, include those on the perfect crystal, and any on an element, but not those behind its hull of competing phases."]}}